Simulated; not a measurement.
{"formula": "RbSb2(PO4)(SO4)2", "space_group": "P-1", "property": "surface energy and band edges", "of": {"face": "(0 1 0)", "termination": "half a plane of O, with half a plane of O at 0.81 Å and OS at 1.30 Å beneath it as cut"}, "method": {"name": "r²SCAN on a slab, with HSE06 for the band edges that are marked so", "program": "dft", "known_error": "In our tests on ten faces, ionisation energies were on average 0.4 eV off in HSE06 and 0.8 in r²SCAN, and up to 1.1 and 1.7 too low (MgO), and seven faces' affinities 0.3 and 0.4 eV off on average, and up to 0.9 and 1.2; the surface energy is untested."}, "notes": ["The cut isn't flat, but goes round some atoms.", "The cut breaks 6.0 Rb–O (2.95 to 3.34 Å) and 3.0 Sb–O (2.51 Å) bonds per nm², for the two new faces together.", "The slab is bare and stoichiometric. A learned potential (PET-OMat) chose its cut and starting positions, from which r²SCAN relaxed it, with its middle held. A reconstruction may have been missed.", "The values leave out spin–orbit coupling.", "The remaining notes are on the crystal's structure and ground state.", "The gap in r²SCAN is typically 20 to 30% too narrow, by our tests."], "structure": {"cell": {"a": 5.193, "b": 7.995, "c": 12.93, "alpha": 82.2, "beta": 87.72, "gamma": 86.86}, "sites": [["Rb", "2i", 0.2247, 0.3336, 0.1461], ["Sb", "2i", 0.2798, 0.2352, 0.4627], ["Sb", "2i", 0.3072, 0.1939, 0.8244], ["P", "2i", 0.2338, 0.5332, 0.6397], ["S", "2i", 0.2086, 0.8882, 0.3444], ["S", "2i", 0.2409, 0.7887, 0.0292], ["O", "2i", 0.0035, 0.6983, 0.0701], ["O", "2i", 0.0126, 0.3503, 0.3633], ["O", "2i", 0.0652, 0.1066, 0.6824], ["O", "2i", 0.2123, 0.4244, 0.7474], ["O", "2i", 0.2298, 0.83, 0.4573], ["O", "2i", 0.2439, 0.954, 0.0646], ["O", "2i", 0.2493, 0.435, 0.5469], ["O", "2i", 0.266, 0.788, 0.9172], ["O", "2i", 0.3191, 0.0556, 0.317], ["O", "2i", 0.3577, 0.7637, 0.2849], ["O", "2i", 0.4685, 0.6783, 0.0795], ["O", "2i", 0.4745, 0.637, 0.6409]], "relaxed_in": "r²SCAN", "starting_structure": "a calculated one from the Materials Project", "slab": {"atoms": 108, "thickness_A": 23.7, "surface_cell": {"a": 5.19, "b": 12.93, "gamma": 92.3}}}, "values": {"surface_energy_J_per_m2": 0.18, "ionisation_energy_eV": 7.78, "electron_affinity_eV": 3.06, "ionisation_energy_hse06_eV": 8.39, "electron_affinity_hse06_eV": 2.8, "gap_at_face_eV": 4.72, "tensile_surface_stress_averaged_over_directions_N_per_m": 0.3, "outer_atoms_move_out_from_slab_middle_A": {"O": -0.14}}, "ground_state": {"method": "r²SCAN", "program": "dft", "energy_above_hull_meV_per_atom": 0, "magnetic_order": "none"}, "run_times": {"this_property": ["The learned potential PET-OMat, first guess at the structure, which DFT may not use (36 atoms): 20 s on 4 vCPUs (AMD EPYC).", "The learned potential PET-OMat, screening and relaxations of candidate slabs, 4 runs: from 2.8 min (at most 128 atoms, 1 face) to 26 min (at most 128 atoms, 13 faces) on 16 vCPUs, summing to 39 min.", "r²SCAN relaxation in a fixed cell, 6 runs (cell with vacuum): from 53 s (36 atoms, 12 k-points, 10 steps) to 3.3 min (108 atoms, 8 k-points, 9 steps) on 16 vCPUs (Intel Xeon), summing to 12 min.", "r²SCAN single point, 12 runs: from 14 s (36 atoms, 32 k-points) to 85 s (108 atoms, 8 k-points, cell with vacuum) on 16 vCPUs (Intel Xeon), summing to 6.9 min.", "r²SCAN single point with band energies, 4 runs: from 11 s (36 atoms, 18 k-points, bands at 1 k-point) to 3.9 min (108 atoms, 8 k-points, bands at 22 k-points, cell with vacuum) on 16 vCPUs (Intel Xeon), summing to 8.4 min.", "r²SCAN single point with band energies (36 atoms, 12 k-points, bands at 1 k-point): 20 s on 4 vCPUs (Intel Xeon).", "HSE06 single point with band energies (36 atoms, 12 k-points, bands at 4 k-points): 70 s on 16 vCPUs (Intel Xeon).", "HSE06 single point, 3 runs (cell with vacuum): from 73 s (36 atoms, 6 k-points) to 2.5 min (72 atoms, 3 k-points) on 16 vCPUs (Intel Xeon), summing to 5.2 min.", "Together these used 19 vCPU-hours.", "These runs were for 3 cuts of its faces together."]}}